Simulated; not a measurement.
{"material": "amorphous Ta₇₁Hf₁₇Zr₁₂ oxide", "nominal_atomic_percent": {"Hf": 5.07, "O": 70.19, "Ta": 21.16, "Zr": 3.58}, "how_its_cells_were_made": "The learned potential PET-MAD-S 1.6 cooled 6 melts of about 100 atoms (starting temperature 4300 to 4500 K) at 95 to 99 K/ps, with its pressure corrected to DFT's, to 45% of their starting temperature, and then to 300 K in a few ps. VASP, in r²SCAN+rVV10 without spin, then relaxed each glass's atoms and volume at 0 K. Springs kept the hot anions from pairing. So fast a quench leaves more disorder than a real glass has, and the composition may really crystallise or unmix.", "cell": "Number 3 of 6. One cell's values scatter about the glass's.", "atoms_in_the_cell": {"Hf": 5, "O": 68, "Ta": 20, "Zr": 4}, "structure": {"method": "A learned potential's quench, last relaxed in r²SCAN+rVV10 by our DFT code.", "cubic_cell_side_angstrom": 10.966, "positions_angstrom": {"Hf": [[2.1, 2.98, 3.48], [1.83, 0.57, 8.97], [5.11, 7.68, 1.35], [3.18, 3.39, 8.31], [5.99, 6.86, 4.69]], "O": [[9.95, 8.08, 4.18], [1.99, 10.49, 2.88], [9.49, 1.26, 3.08], [8.46, 3.05, 0.98], [5.27, 9.7, 6.97], [10.86, 4.37, 0.47], [0.31, 9.22, 1.76], [6.49, 2.78, 2.95], [6.54, 7.87, 2.92], [6.87, 6.32, 6.65], [0.33, 2.19, 10.11], [8.46, 10.83, 4.82], [0.62, 2.08, 4.49], [1.46, 1.86, 1.72], [9.82, 8.04, 6.9], [3.36, 9.77, 5.04], [2.25, 4.55, 9.88], [1.91, 10.65, 10.86], [1.67, 8.87, 6.91], [5.69, 4.29, 1.22], [5.89, 2.8, 10.15], [0.7, 6.46, 6.33], [0.09, 10.69, 8.62], [1.11, 4.94, 3.97], [6.96, 0.96, 6.88], [4.66, 5.14, 9.24], [4.81, 6.1, 2.95], [5.67, 10.75, 4.3], [7.85, 4.66, 9.83], [3.86, 7.79, 8.41], [9.61, 6.47, 1.92], [7.09, 8.44, 5.51], [9.39, 5.31, 6.53], [8.41, 10.01, 9.96], [1.15, 6.78, 9.0], [9.89, 4.08, 2.95], [1.99, 2.03, 7.65], [8.41, 1.84, 9.21], [4.06, 7.21, 5.65], [2.79, 5.07, 7.23], [4.46, 0.47, 1.78], [3.67, 8.67, 2.46], [6.0, 4.73, 4.86], [8.94, 6.88, 8.78], [10.49, 4.49, 8.76], [7.07, 0.72, 1.16], [3.48, 4.22, 4.45], [10.09, 0.45, 0.68], [3.5, 6.92, 0.11], [4.82, 2.54, 7.64], [7.26, 3.6, 7.4], [5.13, 9.17, 10.95], [7.92, 6.13, 4.19], [9.8, 1.34, 6.71], [6.49, 8.25, 8.75], [1.35, 6.83, 1.83], [1.64, 7.71, 4.4], [6.36, 6.62, 0.22], [8.09, 9.75, 7.32], [2.97, 2.14, 10.13], [8.49, 9.08, 1.84], [1.9, 4.25, 1.76], [3.36, 10.28, 8.45], [0.16, 10.26, 5.2], [5.94, 0.31, 9.22], [3.32, 1.5, 4.25], [3.95, 2.96, 2.27], [8.35, 3.16, 4.81]], "Ta": [[8.61, 7.53, 3.04], [3.55, 8.9, 6.64], [10.54, 6.14, 7.99], [8.52, 2.81, 2.84], [10.2, 0.9, 4.99], [0.87, 0.05, 1.31], [1.81, 8.42, 2.66], [7.8, 7.8, 7.52], [1.6, 3.18, 0.12], [6.91, 10.41, 5.69], [5.14, 9.62, 9.13], [3.01, 6.4, 9.4], [0.22, 5.26, 2.19], [7.82, 4.59, 5.92], [3.9, 10.93, 3.51], [6.47, 2.09, 8.34], [8.44, 10.53, 0.72], [0.23, 8.39, 5.72], [6.14, 4.92, 10.45], [5.05, 4.23, 3.21]], "Zr": [[9.21, 0.16, 8.31], [5.53, 2.04, 1.12], [9.41, 3.41, 10.16], [2.42, 5.79, 5.41]]}}, "density": {"method": "The volume that VASP's r²SCAN+rVV10 gave after the learned potential's quench.", "known_error": "It was 4% from the measured density (root mean square) in 45 oxide glasses and dense films.", "g_per_cm3": 7.51}, "thermal_conductivity": {"method": "Calculated by the harmonic theory of Allen and Feldman, in r²SCAN+rVV10 without spin, by our plane-wave PAW DFT code. That relaxed the cell's atoms again at its volume, to 0.003 eV/Å, and found its force constants by perturbation theory, at 500 eV and Γ. They were interpolated to 4×4×4 wavevectors, with the long-ranged forces of the Born charges. A mode's diffusivity sums its couplings to the others by the heat flux, and we gave that sum's delta function a Gaussian's standard deviation of 1.1 meV, which is four spacings of the lower half of the modes. The modes have Bose–Einstein statistics, and the structure is frozen at every temperature. Anharmonicity, the long free paths of sound waves, any electrons' heat and a film's interfaces are left out.", "known_error": "It usually reads low, and it failed its check on films. For about 55 bulk oxide glasses at room temperature, it gave a median 0.8 of the measured value, and 0.65 to 1.1 for eight in ten. About a quarter of those were measured as diffusivities, which we multiplied by our own heat capacities. For 19 oxide and nitride films the median was 0.8 too, but that range was 0.5 to 1.6, and it predicted the changes between one laboratory's films no better than assuming none. In–Zn and In–Ga–Zn oxides read 0.45 to 0.75, and no oxide of Hf or Zr could be checked. Other temperatures are nearly unchecked, and the cold values can be much lower still, as Si₃N₄'s was at 100 K.", "at_300_k_w_per_m_k": 0.721, "along_x_y_and_z_at_300_k_w_per_m_k": [0.744, 0.729, 0.69], "by_temperature_w_per_m_k": {"100 K": 0.377, "150 K": 0.508, "200 K": 0.602, "250 K": 0.67, "300 K": 0.721, "400 K": 0.787, "500 K": 0.826, "600 K": 0.85}}, "dielectric_response": {"method": "Perturbation theory in r²SCAN+rVV10 by our DFT code, on a shifted 2×2×2 mesh, with the ions' part from the harmonic modes at Γ. One soft mode can dominate that part in a cell.", "known_error": "These weren't themselves checked against measurements. In 356 oxide cells both constants were a median 2% above those of a method in VASP, whose static constant erred by about 25% against measured oxides. That one was 1.6 to 1.8 times too high for five of nine films with much La or Zr, and only 0.4 to 0.6 of the four highest measured constants, those of Nb₂O₅, SrTa₂O₆, LaLuO₃ and a bismuth borate.", "electronic_dielectric_constant": 4.32, "static_dielectric_constant": 18.4, "mean_born_charges_e": {"Hf": 5.27, "O": -2.51, "Ta": 6.1, "Zr": 5.59}}, "run_times": ["r²SCAN+rVV10 relaxation, perturbation theory with a field and Allen–Feldman sums in our DFT code (97 atoms): 573 s on 16 vCPUs (AMD EPYC)."]}